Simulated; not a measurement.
{"material": "amorphous Y₀.₉Ca₀.₁O₁.₄₅ on GaN", "family": "amorphous insulators on GaN and silicon carbide", "design": {"channel": "GaN", "host": "Y", "guest": "Ca", "share": 0.1, "nitrogen": 0}, "what": "one periodic stack of amorphous Y₀.₉Ca₀.₁O₁.₄₅ and GaN(0001), with two interfaces", "formula": "Ca4Ga120Y38H18N120O70", "method": "Quenched from the melt with the learned potential PET-MAD, and partly relaxed in r²SCAN with the channel's inner planes held. The barriers use this stack's line-up, HSE06 edges for the channel, and dielectric-dependent PBE0 edges for the vibrating glass. The channel is two mirrored halves, whose backs are capped with hydrogen and face each other across a gap.", "check_against_measurements": {"summary": "Barriers for holes were compared with 18 photoemission values from three groups, mostly of simple oxides on GaN. A change of insulator within one group's values was 0.63 eV off, against 1.03 eV for predicting no change, but among the metal oxides alone it was hardly better than predicting no change. Barriers for electrons failed the same check (1.6 eV off, no better than no change), and oxynitrides, the interface's own dipole and the other properties are unchecked.", "properties": {"barrier for holes": {"bar": "missed, with an error in a change of 0.63 eV, where 0.5 was allowed and predicting no change gives 1.03", "least_change_taken_as_resolved": "0.65 eV"}}, "failed": {"barrier for electrons": "an error in a change of 1.63 eV, against a bar of 0.50 and 1.60 for predicting no change"}}, "known_limit": "Against 12 measured cases on GaN and SiC, ten of this method's conduction edges were within about 0.8 eV, as often high as low. MgO's was about 3 eV too low, and that of an oxide of Al and Ti 1.5 eV too high. So a change in the barrier for electrons between insulators was no better than predicting none.", "caveats": ["By our own rule, a cell is partly crystallised if its cations' strongest Bragg peak is over half a perfect crystal's. Glassy ones have 0.15 to 0.4 of it, and some lie between.", "The hybrid's gaps of these glasses can miss those of real films by about 2 eV either way. Silica's is 9.9 eV against a measured 8.9 (Afanas'ev and Stesmans, 2000), and MgO's barriers on GaN are 2.3 eV for holes and 0.1 for electrons, against a measured 1.2 and 2.8 (Supardan and colleagues, 2019)."], "quench_ps": 13.8, "partly_crystallised": false, "strongest_bragg_peak_of_the_cations": 0.425, "barriers_ev": {"electrons": 1.508, "holes": 0.827}, "r2scan_gap_at_one_k_point_ev": 1.895, "largest_force_left_ev_angstrom": 0.036, "structure_from_learned_potential": {"lattice_angstrom": [[9.567, 5.524, 0.0], [-9.567, 5.524, 0.0], [0.0, 0.0, 48.23]], "sites_fractional": [["Ga", 0.9982, 0.5122, 0.5804], ["Ga", 0.162, 0.839, 0.5846], ["Ga", 0.9951, 0.9978, 0.5712], ["Ga", 0.162, 0.3374, 0.5838], ["Ga", 0.3306, 0.6666, 0.5749], ["Ga", 0.3272, 0.1688, 0.5845], ["Ga", 0.5009, 0.5006, 0.5855], ["Ga", 0.6638, 0.8313, 0.5824], ["Ga", 0.4951, 0.0003, 0.5834], ["Ga", 0.6776, 0.3258, 0.5796], ["Ga", 0.8252, 0.6617, 0.5839], ["Ga", 0.8344, 0.1629, 0.5814], ["N", 0.1694, 0.6773, 0.5678], ["N", 0.3293, 0.0033, 0.5698], ["N", 0.1622, 0.1708, 0.5683], ["N", 0.3336, 0.4988, 0.5694], ["N", 0.498, 0.8345, 0.5687], ["N", 0.5022, 0.3318, 0.5711], ["N", 0.6615, 0.6646, 0.5692], ["N", 0.8268, 0.9948, 0.5662], ["N", 0.6646, 0.1546, 0.5671], ["N", 0.8302, 0.5034, 0.5668], ["N", 0.9928, 0.8276, 0.5682], ["N", 0.9976, 0.339, 0.569], ["Ga", 0.1657, 0.6683, 0.5271], ["Ga", 0.333, 0.0006, 0.5291], ["Ga", 0.1695, 0.17, 0.5272], ["Ga", 0.3343, 0.4983, 0.5279], ["Ga", 0.5016, 0.8357, 0.5276], ["Ga", 0.5006, 0.3335, 0.5294], ["Ga", 0.6661, 0.6658, 0.5288], ["Ga", 0.8299, 0.9995, 0.5262], ["Ga", 0.6661, 0.1648, 0.5274], ["Ga", 0.8326, 0.5006, 0.5273], ["Ga", 0.999, 0.8289, 0.5272], ["Ga", 0.9997, 0.334, 0.5284], ["N", 0.0, 0.5, 0.5146], ["N", 0.1667, 0.8333, 0.5146], ["N", 0.0, 0.0, 0.5146], ["N", 0.1667, 0.3333, 0.5146], ["N", 0.3333, 0.6667, 0.5146], ["N", 0.3333, 0.1667, 0.5146], ["N", 0.5, 0.5, 0.5146], ["N", 0.6667, 0.8333, 0.5146], ["N", 0.5, 0.0, 0.5146], ["N", 0.6667, 0.3333, 0.5146], ["N", 0.8333, 0.6667, 0.5146], ["N", 0.8333, 0.1667, 0.5146], ["Ga", 0.0, 0.5, 0.474], ["Ga", 0.1667, 0.8333, 0.474], ["Ga", 0.0, 0.0, 0.474], ["Ga", 0.1667, 0.3333, 0.474], ["Ga", 0.3333, 0.6667, 0.474], ["Ga", 0.3333, 0.1667, 0.474], ["Ga", 0.5, 0.5, 0.474], ["Ga", 0.6667, 0.8333, 0.474], ["Ga", 0.5, 0.0, 0.474], ["Ga", 0.6667, 0.3333, 0.474], ["Ga", 0.8333, 0.6667, 0.474], ["Ga", 0.8333, 0.1667, 0.474], ["N", 0.1667, 0.6667, 0.4608], ["N", 0.3333, 1.0, 0.4608], ["N", 0.1667, 0.1667, 0.4608], ["N", 0.3333, 0.5, 0.4608], ["N", 0.5, 0.8333, 0.4608], ["N", 0.5, 0.3333, 0.4608], ["N", 0.6667, 0.6667, 0.4608], ["N", 0.8333, 1.0, 0.4608], ["N", 0.6667, 0.1667, 0.4608], ["N", 0.8333, 0.5, 0.4608], ["N", 0.0, 0.8333, 0.4608], ["N", 1.0, 0.3333, 0.4608], ["Ga", 0.1667, 0.6667, 0.4202], ["Ga", 0.3333, 1.0, 0.4202], ["Ga", 0.1667, 0.1667, 0.4202], ["Ga", 0.3333, 0.5, 0.4202], ["Ga", 0.5, 0.8333, 0.4202], ["Ga", 0.5, 0.3333, 0.4202], ["Ga", 0.6667, 0.6667, 0.4202], ["Ga", 0.8333, 1.0, 0.4202], ["Ga", 0.6667, 0.1667, 0.4202], ["Ga", 0.8333, 0.5, 0.4202], ["Ga", 0.0, 0.8333, 0.4202], ["Ga", 1.0, 0.3333, 0.4202], ["N", 0.0, 0.5, 0.4069], ["N", 0.1667, 0.8333, 0.4069], ["N", 0.0, 0.0, 0.4069], ["N", 0.1667, 0.3333, 0.4069], ["N", 0.3333, 0.6667, 0.4069], ["N", 0.3333, 0.1667, 0.4069], ["N", 0.5, 0.5, 0.4069], ["N", 0.6667, 0.8333, 0.4069], ["N", 0.5, 0.0, 0.4069], ["N", 0.6667, 0.3333, 0.4069], ["N", 0.8333, 0.6667, 0.4069], ["N", 0.8333, 0.1667, 0.4069], ["Ga", 0.0, 0.5, 0.3664], ["Ga", 0.1667, 0.8333, 0.3664], ["Ga", 0.0, 0.0, 0.3664], ["Ga", 0.1667, 0.3333, 0.3664], ["Ga", 0.3333, 0.6667, 0.3664], ["Ga", 0.3333, 0.1667, 0.3664], ["Ga", 0.5, 0.5, 0.3664], ["Ga", 0.6667, 0.8333, 0.3664], ["Ga", 0.5, 0.0, 0.3664], ["Ga", 0.6667, 0.3333, 0.3664], ["Ga", 0.8333, 0.6667, 0.3664], ["Ga", 0.8333, 0.1667, 0.3664], ["N", 0.1667, 0.6667, 0.3531], ["N", 0.3333, 1.0, 0.3531], ["N", 0.1667, 0.1667, 0.3531], ["N", 0.3333, 0.5, 0.3531], ["N", 0.5, 0.8333, 0.3531], ["N", 0.5, 0.3333, 0.3531], ["N", 0.6667, 0.6667, 0.3531], ["N", 0.8333, 1.0, 0.3531], ["N", 0.6667, 0.1667, 0.3531], ["N", 0.8333, 0.5, 0.3531], ["N", 0.0, 0.8333, 0.3531], ["N", 1.0, 0.3333, 0.3531], ["H", 0.3333, 1.0, 0.3319], ["H", 0.1667, 0.1667, 0.3319], ["H", 0.3333, 0.5, 0.3319], ["H", 0.5, 0.8333, 0.3319], ["H", 0.6667, 0.6667, 0.3319], ["H", 0.6667, 0.1667, 0.3319], ["H", 0.8333, 0.5, 0.3319], ["H", 0.0, 0.8333, 0.3319], ["H", 1.0, 0.3333, 0.3319], ["Ga", 0.9959, 0.5121, 0.0003], ["Ga", 0.1857, 0.8414, 0.9997], ["Ga", 0.0003, 0.9942, 0.9986], ["Ga", 0.1692, 0.3339, 0.9992], ["Ga", 0.3264, 0.6541, 0.9969], ["Ga", 0.3264, 0.1702, 0.9994], ["Ga", 0.5064, 0.501, 0.9973], ["Ga", 0.667, 0.8348, 0.0075], ["Ga", 0.5098, 0.0028, 0.997], ["Ga", 0.6607, 0.3232, 0.0008], ["Ga", 0.836, 0.6705, 0.0002], ["Ga", 0.8457, 0.1802, 0.9989], ["N", 0.172, 0.6693, 0.0132], ["N", 0.3469, 0.0108, 0.0127], ["N", 0.1587, 0.1635, 0.0138], ["N", 0.3394, 0.499, 0.0124], ["N", 0.4947, 0.8284, 0.0113], ["N", 0.4981, 0.3335, 0.0129], ["N", 0.6683, 0.6686, 0.014], ["N", 0.836, 0.004, 0.0122], ["N", 0.6728, 0.163, 0.0134], ["N", 0.824, 0.4978, 0.0138], ["N", 0.0095, 0.8331, 0.0128], ["N", 0.0071, 0.3462, 0.0132], ["Ga", 0.1674, 0.6669, 0.0535], ["Ga", 0.3356, 0.0022, 0.0532], ["Ga", 0.166, 0.1666, 0.0537], ["Ga", 0.3344, 0.5, 0.0529], ["Ga", 0.4964, 0.8326, 0.0537], ["Ga", 0.4994, 0.3334, 0.0533], ["Ga", 0.6664, 0.6643, 0.0546], ["Ga", 0.8363, 0.0031, 0.0541], ["Ga", 0.6674, 0.1658, 0.0536], ["Ga", 0.8322, 0.4993, 0.054], ["Ga", 0.0019, 0.8336, 0.0533], ["Ga", 0.0017, 0.3356, 0.0534], ["N", 0.0, 0.5, 0.0671], ["N", 0.1667, 0.8333, 0.0671], ["N", 0.0, 0.0, 0.0671], ["N", 0.1667, 0.3333, 0.0671], ["N", 0.3333, 0.6667, 0.0671], ["N", 0.3333, 0.1667, 0.0671], ["N", 0.5, 0.5, 0.0671], ["N", 0.6667, 0.8333, 0.0671], ["N", 0.5, 0.0, 0.0671], ["N", 0.6667, 0.3333, 0.0671], ["N", 0.8333, 0.6667, 0.0671], ["N", 0.8333, 0.1667, 0.0671], ["Ga", 0.0, 0.5, 0.1077], ["Ga", 0.1667, 0.8333, 0.1077], ["Ga", 0.0, 0.0, 0.1077], ["Ga", 0.1667, 0.3333, 0.1077], ["Ga", 0.3333, 0.6667, 0.1077], ["Ga", 0.3333, 0.1667, 0.1077], ["Ga", 0.5, 0.5, 0.1077], ["Ga", 0.6667, 0.8333, 0.1077], ["Ga", 0.5, 0.0, 0.1077], ["Ga", 0.6667, 0.3333, 0.1077], ["Ga", 0.8333, 0.6667, 0.1077], ["Ga", 0.8333, 0.1667, 0.1077], ["N", 0.1667, 0.6667, 0.121], ["N", 0.3333, 1.0, 0.121], ["N", 0.1667, 0.1667, 0.121], ["N", 0.3333, 0.5, 0.121], ["N", 0.5, 0.8333, 0.121], ["N", 0.5, 0.3333, 0.121], ["N", 0.6667, 0.6667, 0.121], ["N", 0.8333, 1.0, 0.121], ["N", 0.6667, 0.1667, 0.121], ["N", 0.8333, 0.5, 0.121], ["N", 0.0, 0.8333, 0.121], ["N", 1.0, 0.3333, 0.121], ["Ga", 0.1667, 0.6667, 0.1616], ["Ga", 0.3333, 1.0, 0.1616], ["Ga", 0.1667, 0.1667, 0.1616], ["Ga", 0.3333, 0.5, 0.1616], ["Ga", 0.5, 0.8333, 0.1616], ["Ga", 0.5, 0.3333, 0.1616], ["Ga", 0.6667, 0.6667, 0.1616], ["Ga", 0.8333, 1.0, 0.1616], ["Ga", 0.6667, 0.1667, 0.1616], ["Ga", 0.8333, 0.5, 0.1616], ["Ga", 0.0, 0.8333, 0.1616], ["Ga", 1.0, 0.3333, 0.1616], ["N", 0.0, 0.5, 0.1748], ["N", 0.1667, 0.8333, 0.1748], ["N", 0.0, 0.0, 0.1748], ["N", 0.1667, 0.3333, 0.1748], ["N", 0.3333, 0.6667, 0.1748], ["N", 0.3333, 0.1667, 0.1748], ["N", 0.5, 0.5, 0.1748], ["N", 0.6667, 0.8333, 0.1748], ["N", 0.5, 0.0, 0.1748], ["N", 0.6667, 0.3333, 0.1748], ["N", 0.8333, 0.6667, 0.1748], ["N", 0.8333, 0.1667, 0.1748], ["Ga", 0.0, 0.5, 0.2154], ["Ga", 0.1667, 0.8333, 0.2154], ["Ga", 0.0, 0.0, 0.2154], ["Ga", 0.1667, 0.3333, 0.2154], ["Ga", 0.3333, 0.6667, 0.2154], ["Ga", 0.3333, 0.1667, 0.2154], ["Ga", 0.5, 0.5, 0.2154], ["Ga", 0.6667, 0.8333, 0.2154], ["Ga", 0.5, 0.0, 0.2154], ["Ga", 0.6667, 0.3333, 0.2154], ["Ga", 0.8333, 0.6667, 0.2154], ["Ga", 0.8333, 0.1667, 0.2154], ["N", 0.1667, 0.6667, 0.2287], ["N", 0.3333, 1.0, 0.2287], ["N", 0.1667, 0.1667, 0.2287], ["N", 0.3333, 0.5, 0.2287], ["N", 0.5, 0.8333, 0.2287], ["N", 0.5, 0.3333, 0.2287], ["N", 0.6667, 0.6667, 0.2287], ["N", 0.8333, 1.0, 0.2287], ["N", 0.6667, 0.1667, 0.2287], ["N", 0.8333, 0.5, 0.2287], ["N", 0.0, 0.8333, 0.2287], ["N", 1.0, 0.3333, 0.2287], ["H", 0.3333, 1.0, 0.2498], ["H", 0.1667, 0.1667, 0.2498], ["H", 0.3333, 0.5, 0.2498], ["H", 0.5, 0.8333, 0.2498], ["H", 0.6667, 0.6667, 0.2498], ["H", 0.6667, 0.1667, 0.2498], ["H", 0.8333, 0.5, 0.2498], ["H", 0.0, 0.8333, 0.2498], ["H", 1.0, 0.3333, 0.2498], ["O", 0.5056, 0.4976, 0.624], ["Y", 0.2421, 0.9467, 0.8809], ["O", 0.6685, 0.8461, 0.6197], ["Y", 0.6516, 0.4127, 0.6383], ["O", 0.8883, 0.014, 0.7845], ["Y", 0.3084, 0.3517, 0.6531], ["O", 0.9304, 0.5341, 0.7996], ["O", 0.1527, 0.8357, 0.75], ["O", 0.0884, 0.767, 0.8565], ["O", 0.1687, 0.3704, 0.9096], ["O", 0.9102, 0.2719, 0.7899], ["O", 0.3894, 0.7694, 0.7232], ["Y", 0.7088, 0.5411, 0.8079], ["O", 0.1683, 0.0768, 0.7911], ["O", 0.2739, 0.4599, 0.6903], ["O", 0.5399, 0.5165, 0.9596], ["Y", 0.5267, 0.7109, 0.8639], ["Y", 0.6831, 0.0328, 0.6435], ["O", 0.5893, 0.6097, 0.6916], ["O", 0.8096, 0.2245, 0.6673], ["O", 0.3032, 0.6204, 0.9583], ["Y", 0.577, 0.4158, 0.7025], ["O", 0.3261, 0.9022, 0.8099], ["O", 0.0764, 0.0354, 0.7275], ["O", 0.1847, 0.3625, 0.7653], ["Y", 0.5339, 0.3644, 0.8736], ["O", 0.7385, 0.4599, 0.8498], ["O", 0.025, 0.4636, 0.8507], ["Y", 0.3516, 0.193, 0.8151], ["O", 0.1483, 0.7115, 0.9109], ["O", 0.0338, 0.52, 0.6694], ["O", 0.4931, 0.0028, 0.6214], ["O", 0.9189, 0.859, 0.6642], ["Y", 0.5292, 0.2442, 0.7588], ["Y", 0.6834, 0.8231, 0.7968], ["Y", 0.8718, 0.3765, 0.701], ["O", 0.5373, 0.9991, 0.9582], ["O", 0.8481, 0.6614, 0.9095], ["O", 0.8259, 0.6869, 0.9628], ["Y", 0.3679, 0.8082, 0.9319], ["O", 0.7731, 0.4984, 0.6746], ["Ca", 0.0466, 0.0442, 0.6356], ["Y", 0.0399, 0.7962, 0.9408], ["O", 0.6391, 0.2824, 0.9632], ["O", 0.1468, 0.0006, 0.9128], ["O", 0.527, 0.6745, 0.7655], ["O", 0.935, 0.2154, 0.7221], ["Y", 0.1699, 0.681, 0.8267], ["O", 0.4291, 0.0418, 0.7423], ["Y", 0.059, 0.4391, 0.9407], ["Y", 0.5371, 0.0111, 0.821], ["Y", 0.79, 0.0968, 0.7572], ["O", 0.1195, 0.1703, 0.6741], ["O", 0.493, 0.3848, 0.789], ["Y", 0.7381, 0.4823, 0.9408], ["O", 0.5891, 0.9607, 0.7806], ["O", 0.6382, 0.903, 0.8372], ["O", 0.9781, 0.9622, 0.9609], ["Ca", 0.3311, 0.0196, 0.6461], ["O", 0.2059, 0.8422, 0.6798], ["O", 0.512, 0.7303, 0.913], ["O", 0.1725, 0.3371, 0.9614], ["O", 0.8886, 0.226, 0.9618], ["Y", 0.8411, 0.3562, 0.825], ["O", 0.2372, 0.8646, 0.9623], ["O", 0.2426, 0.6245, 0.787], ["O", 0.441, 0.4908, 0.8811], ["O", 0.805, 0.6415, 0.6218], ["O", 0.1637, 0.3599, 0.6213], ["Y", 0.1883, 0.2857, 0.7215], ["O", 0.0169, 0.559, 0.6165], ["Y", 0.2176, 0.6314, 0.6964], ["Y", 0.0487, 0.4772, 0.768], ["O", 0.9782, 0.5544, 0.9635], ["Y", 0.9063, 0.0162, 0.6978], ["Y", 0.7405, 0.1483, 0.93], ["O", 0.8765, 0.1371, 0.6173], ["Y", 0.5711, 0.7485, 0.7216], ["O", 0.7697, 0.9186, 0.7338], ["Ca", 0.2109, 0.427, 0.8648], ["Y", 0.698, 0.73, 0.6536], ["Y", 0.0722, 0.2067, 0.7976], ["Y", 0.3544, 0.8399, 0.7641], ["O", 0.4301, 0.9966, 0.9052], ["O", 0.6046, 0.2257, 0.8057], ["O", 0.3855, 0.2715, 0.7273], ["Y", 0.3887, 0.4999, 0.9292], ["O", 0.2831, 0.1687, 0.6211], ["O", 0.4723, 0.2883, 0.6661], ["O", 0.7391, 0.3118, 0.6146], ["O", 0.8455, 0.0393, 0.918], ["O", 0.8202, 0.7336, 0.7871], ["Y", 0.0011, 0.6968, 0.6516], ["Ca", 0.7556, 0.8133, 0.9322], ["Y", 0.0802, 0.1416, 0.934], ["O", 0.292, 0.1707, 0.9621], ["O", 0.8608, 0.381, 0.9143], ["Y", 0.3809, 0.5154, 0.7929], ["O", 0.1355, 0.8673, 0.6209], ["O", 0.3823, 0.152, 0.8571], ["Y", 0.2428, 0.9843, 0.7174], ["O", 0.0562, 0.5238, 0.7258], ["O", 0.543, 0.3321, 0.9154], ["O", 0.5771, 0.6249, 0.8237], ["O", 0.6992, 0.3484, 0.7306], ["Y", 0.9674, 0.3612, 0.6365], ["Y", 0.007, 0.9017, 0.7673], ["Y", 0.9548, 0.5818, 0.8829], ["O", 0.3291, 0.653, 0.848], ["O", 0.2513, 0.3245, 0.8249], ["O", 0.6873, 0.9008, 0.677], ["Y", 0.4358, 0.1377, 0.9403]]}, "structure_after_r2scan": {"lattice_angstrom": [[9.567, 5.524, 0.0], [-9.567, 5.524, 0.0], [0.0, 0.0, 48.23]], "sites_fractional": [["Ga", 0.9992, 0.5116, 0.5809], ["Ga", 0.1637, 0.8387, 0.5848], ["Ga", 0.9966, 0.9982, 0.5719], ["Ga", 0.1639, 0.3376, 0.584], ["Ga", 0.3322, 0.6668, 0.5754], ["Ga", 0.3287, 0.1686, 0.5849], ["Ga", 0.5022, 0.501, 0.5858], ["Ga", 0.6658, 0.8314, 0.583], ["Ga", 0.4969, 0.9999, 0.5837], ["Ga", 0.6783, 0.3244, 0.5805], ["Ga", 0.8267, 0.6619, 0.5843], ["Ga", 0.8372, 0.1633, 0.5815], ["N", 0.1702, 0.6766, 0.5681], ["N", 0.3311, 0.0032, 0.5699], ["N", 0.1641, 0.1709, 0.5685], ["N", 0.3349, 0.4991, 0.5694], ["N", 0.4997, 0.8342, 0.5689], ["N", 0.5037, 0.3318, 0.5713], ["N", 0.6634, 0.6648, 0.5694], ["N", 0.8286, 0.995, 0.5664], ["N", 0.6668, 0.155, 0.5674], ["N", 0.8308, 0.5025, 0.5673], ["N", 0.9946, 0.8282, 0.5685], ["N", 0.9998, 0.3395, 0.569], ["Ga", 0.1659, 0.6683, 0.5274], ["Ga", 0.3333, 0.0007, 0.5293], ["Ga", 0.1695, 0.1701, 0.5275], ["Ga", 0.3344, 0.4984, 0.5281], ["Ga", 0.5018, 0.8358, 0.5279], ["Ga", 0.5009, 0.3334, 0.5297], ["Ga", 0.6663, 0.6659, 0.529], ["Ga", 0.8301, 0.9994, 0.5265], ["Ga", 0.6663, 0.1648, 0.5277], ["Ga", 0.8325, 0.5005, 0.5277], ["Ga", 0.9989, 0.829, 0.5275], ["Ga", 1.0, 0.3343, 0.5286], ["N", 0.0, 0.5, 0.5146], ["N", 0.1667, 0.8333, 0.5146], ["N", 0.0, 0.0, 0.5146], ["N", 0.1667, 0.3333, 0.5146], ["N", 0.3333, 0.6667, 0.5146], ["N", 0.3333, 0.1667, 0.5146], ["N", 0.5, 0.5, 0.5146], ["N", 0.6667, 0.8333, 0.5146], ["N", 0.5, 0.0, 0.5146], ["N", 0.6667, 0.3333, 0.5146], ["N", 0.8333, 0.6667, 0.5146], ["N", 0.8333, 0.1667, 0.5146], ["Ga", 0.0, 0.5, 0.474], ["Ga", 0.1667, 0.8333, 0.474], ["Ga", 0.0, 0.0, 0.474], ["Ga", 0.1667, 0.3333, 0.474], ["Ga", 0.3333, 0.6667, 0.474], ["Ga", 0.3333, 0.1667, 0.474], ["Ga", 0.5, 0.5, 0.474], ["Ga", 0.6667, 0.8333, 0.474], ["Ga", 0.5, 0.0, 0.474], ["Ga", 0.6667, 0.3333, 0.474], ["Ga", 0.8333, 0.6667, 0.474], ["Ga", 0.8333, 0.1667, 0.474], ["N", 0.1667, 0.6667, 0.4608], ["N", 0.3333, 1.0, 0.4608], ["N", 0.1667, 0.1667, 0.4608], ["N", 0.3333, 0.5, 0.4608], ["N", 0.5, 0.8333, 0.4608], ["N", 0.5, 0.3333, 0.4608], ["N", 0.6667, 0.6667, 0.4608], ["N", 0.8333, 1.0, 0.4608], ["N", 0.6667, 0.1667, 0.4608], ["N", 0.8333, 0.5, 0.4608], ["N", 0.0, 0.8333, 0.4608], ["N", 1.0, 0.3333, 0.4608], ["Ga", 0.1667, 0.6667, 0.4202], ["Ga", 0.3333, 1.0, 0.4202], ["Ga", 0.1667, 0.1667, 0.4202], ["Ga", 0.3333, 0.5, 0.4202], ["Ga", 0.5, 0.8333, 0.4202], ["Ga", 0.5, 0.3333, 0.4202], ["Ga", 0.6667, 0.6667, 0.4202], ["Ga", 0.8333, 1.0, 0.4202], ["Ga", 0.6667, 0.1667, 0.4202], ["Ga", 0.8333, 0.5, 0.4202], ["Ga", 0.0, 0.8333, 0.4202], ["Ga", 1.0, 0.3333, 0.4202], ["N", 0.0, 0.5, 0.4069], ["N", 0.1667, 0.8333, 0.4069], ["N", 0.0, 0.0, 0.4069], ["N", 0.1667, 0.3333, 0.4069], ["N", 0.3333, 0.6667, 0.4069], ["N", 0.3333, 0.1667, 0.4069], ["N", 0.5, 0.5, 0.4069], ["N", 0.6667, 0.8333, 0.4069], ["N", 0.5, 0.0, 0.4069], ["N", 0.6667, 0.3333, 0.4069], ["N", 0.8333, 0.6667, 0.4069], ["N", 0.8333, 0.1667, 0.4069], ["Ga", 0.0, 0.5, 0.3664], ["Ga", 0.1667, 0.8333, 0.3664], ["Ga", 0.0, 0.0, 0.3664], ["Ga", 0.1667, 0.3333, 0.3664], ["Ga", 0.3333, 0.6667, 0.3664], ["Ga", 0.3333, 0.1667, 0.3664], ["Ga", 0.5, 0.5, 0.3664], ["Ga", 0.6667, 0.8333, 0.3664], ["Ga", 0.5, 0.0, 0.3664], ["Ga", 0.6667, 0.3333, 0.3664], ["Ga", 0.8333, 0.6667, 0.3664], ["Ga", 0.8333, 0.1667, 0.3664], ["N", 0.1667, 0.6667, 0.3531], ["N", 0.3333, 1.0, 0.3531], ["N", 0.1667, 0.1667, 0.3531], ["N", 0.3333, 0.5, 0.3531], ["N", 0.5, 0.8333, 0.3531], ["N", 0.5, 0.3333, 0.3531], ["N", 0.6667, 0.6667, 0.3531], ["N", 0.8333, 1.0, 0.3531], ["N", 0.6667, 0.1667, 0.3531], ["N", 0.8333, 0.5, 0.3531], ["N", 0.0, 0.8333, 0.3531], ["N", 1.0, 0.3333, 0.3531], ["H", 0.3333, 1.0, 0.3319], ["H", 0.1667, 0.1667, 0.3319], ["H", 0.3333, 0.5, 0.3319], ["H", 0.5, 0.8333, 0.3319], ["H", 0.6667, 0.6667, 0.3319], ["H", 0.6667, 0.1667, 0.3319], ["H", 0.8333, 0.5, 0.3319], ["H", 0.0, 0.8333, 0.3319], ["H", 1.0, 0.3333, 0.3319], ["Ga", 0.9934, 0.5078, 0.0008], ["Ga", 0.1828, 0.8389, 0.9994], ["Ga", 0.9996, 0.9925, 0.9988], ["Ga", 0.1683, 0.3337, 0.999], ["Ga", 0.3262, 0.6532, 0.9978], ["Ga", 0.3255, 0.1694, 0.9992], ["Ga", 0.5054, 0.4994, 0.9976], ["Ga", 0.6665, 0.8339, 0.0077], ["Ga", 0.5085, 0.0013, 0.9971], ["Ga", 0.6597, 0.3213, 0.0011], ["Ga", 0.835, 0.6685, 0.0001], ["Ga", 0.8451, 0.1781, 0.9995], ["N", 0.1703, 0.6675, 0.0132], ["N", 0.345, 0.0089, 0.0123], ["N", 0.1584, 0.163, 0.0136], ["N", 0.3389, 0.4977, 0.0127], ["N", 0.4944, 0.8279, 0.0117], ["N", 0.4972, 0.3318, 0.013], ["N", 0.6677, 0.6675, 0.0139], ["N", 0.8359, 0.0027, 0.0126], ["N", 0.6717, 0.1611, 0.0136], ["N", 0.8221, 0.496, 0.0141], ["N", 0.0081, 0.8313, 0.0129], ["N", 0.0065, 0.3444, 0.0136], ["Ga", 0.1671, 0.6669, 0.0534], ["Ga", 0.3353, 0.0021, 0.0529], ["Ga", 0.1659, 0.1666, 0.0535], ["Ga", 0.3342, 0.4995, 0.053], ["Ga", 0.4962, 0.8327, 0.0537], ["Ga", 0.4992, 0.3332, 0.0532], ["Ga", 0.6663, 0.664, 0.0544], ["Ga", 0.8363, 0.003, 0.0541], ["Ga", 0.6671, 0.1655, 0.0536], ["Ga", 0.8316, 0.4992, 0.054], ["Ga", 0.0018, 0.8332, 0.0533], ["Ga", 0.0018, 0.3355, 0.0535], ["N", 0.0, 0.5, 0.0671], ["N", 0.1667, 0.8333, 0.0671], ["N", 0.0, 0.0, 0.0671], ["N", 0.1667, 0.3333, 0.0671], ["N", 0.3333, 0.6667, 0.0671], ["N", 0.3333, 0.1667, 0.0671], ["N", 0.5, 0.5, 0.0671], ["N", 0.6667, 0.8333, 0.0671], ["N", 0.5, 0.0, 0.0671], ["N", 0.6667, 0.3333, 0.0671], ["N", 0.8333, 0.6667, 0.0671], ["N", 0.8333, 0.1667, 0.0671], ["Ga", 0.0, 0.5, 0.1077], ["Ga", 0.1667, 0.8333, 0.1077], ["Ga", 0.0, 0.0, 0.1077], ["Ga", 0.1667, 0.3333, 0.1077], ["Ga", 0.3333, 0.6667, 0.1077], ["Ga", 0.3333, 0.1667, 0.1077], ["Ga", 0.5, 0.5, 0.1077], ["Ga", 0.6667, 0.8333, 0.1077], ["Ga", 0.5, 0.0, 0.1077], ["Ga", 0.6667, 0.3333, 0.1077], ["Ga", 0.8333, 0.6667, 0.1077], ["Ga", 0.8333, 0.1667, 0.1077], ["N", 0.1667, 0.6667, 0.121], ["N", 0.3333, 1.0, 0.121], ["N", 0.1667, 0.1667, 0.121], ["N", 0.3333, 0.5, 0.121], ["N", 0.5, 0.8333, 0.121], ["N", 0.5, 0.3333, 0.121], ["N", 0.6667, 0.6667, 0.121], ["N", 0.8333, 1.0, 0.121], ["N", 0.6667, 0.1667, 0.121], ["N", 0.8333, 0.5, 0.121], ["N", 0.0, 0.8333, 0.121], ["N", 1.0, 0.3333, 0.121], ["Ga", 0.1667, 0.6667, 0.1616], ["Ga", 0.3333, 1.0, 0.1616], ["Ga", 0.1667, 0.1667, 0.1616], ["Ga", 0.3333, 0.5, 0.1616], ["Ga", 0.5, 0.8333, 0.1616], ["Ga", 0.5, 0.3333, 0.1616], ["Ga", 0.6667, 0.6667, 0.1616], ["Ga", 0.8333, 1.0, 0.1616], ["Ga", 0.6667, 0.1667, 0.1616], ["Ga", 0.8333, 0.5, 0.1616], ["Ga", 0.0, 0.8333, 0.1616], ["Ga", 1.0, 0.3333, 0.1616], ["N", 0.0, 0.5, 0.1748], ["N", 0.1667, 0.8333, 0.1748], ["N", 0.0, 0.0, 0.1748], ["N", 0.1667, 0.3333, 0.1748], ["N", 0.3333, 0.6667, 0.1748], ["N", 0.3333, 0.1667, 0.1748], ["N", 0.5, 0.5, 0.1748], ["N", 0.6667, 0.8333, 0.1748], ["N", 0.5, 0.0, 0.1748], ["N", 0.6667, 0.3333, 0.1748], ["N", 0.8333, 0.6667, 0.1748], ["N", 0.8333, 0.1667, 0.1748], ["Ga", 0.0, 0.5, 0.2154], ["Ga", 0.1667, 0.8333, 0.2154], ["Ga", 0.0, 0.0, 0.2154], ["Ga", 0.1667, 0.3333, 0.2154], ["Ga", 0.3333, 0.6667, 0.2154], ["Ga", 0.3333, 0.1667, 0.2154], ["Ga", 0.5, 0.5, 0.2154], ["Ga", 0.6667, 0.8333, 0.2154], ["Ga", 0.5, 0.0, 0.2154], ["Ga", 0.6667, 0.3333, 0.2154], ["Ga", 0.8333, 0.6667, 0.2154], ["Ga", 0.8333, 0.1667, 0.2154], ["N", 0.1667, 0.6667, 0.2287], ["N", 0.3333, 1.0, 0.2287], ["N", 0.1667, 0.1667, 0.2287], ["N", 0.3333, 0.5, 0.2287], ["N", 0.5, 0.8333, 0.2287], ["N", 0.5, 0.3333, 0.2287], ["N", 0.6667, 0.6667, 0.2287], ["N", 0.8333, 1.0, 0.2287], ["N", 0.6667, 0.1667, 0.2287], ["N", 0.8333, 0.5, 0.2287], ["N", 0.0, 0.8333, 0.2287], ["N", 1.0, 0.3333, 0.2287], ["H", 0.3333, 1.0, 0.2498], ["H", 0.1667, 0.1667, 0.2498], ["H", 0.3333, 0.5, 0.2498], ["H", 0.5, 0.8333, 0.2498], ["H", 0.6667, 0.6667, 0.2498], ["H", 0.6667, 0.1667, 0.2498], ["H", 0.8333, 0.5, 0.2498], ["H", 0.0, 0.8333, 0.2498], ["H", 1.0, 0.3333, 0.2498], ["O", 0.5056, 0.4976, 0.6241], ["Y", 0.2391, 0.9606, 0.8787], ["O", 0.6736, 0.8476, 0.6202], ["Y", 0.6538, 0.4177, 0.6384], ["O", 0.8875, 0.0101, 0.7856], ["Y", 0.312, 0.3539, 0.6538], ["O", 0.9402, 0.5337, 0.8007], ["O", 0.1536, 0.8373, 0.7501], ["O", 0.1025, 0.7593, 0.8598], ["O", 0.1612, 0.3566, 0.9097], ["O", 0.9133, 0.2683, 0.7902], ["O", 0.3946, 0.7684, 0.7252], ["Y", 0.7123, 0.5377, 0.8086], ["O", 0.1658, 0.0683, 0.792], ["O", 0.2823, 0.4644, 0.6912], ["O", 0.5366, 0.512, 0.9598], ["Y", 0.5211, 0.7002, 0.8645], ["Y", 0.6884, 0.0354, 0.6435], ["O", 0.6026, 0.617, 0.6938], ["O", 0.8227, 0.2215, 0.6687], ["O", 0.3058, 0.6199, 0.9595], ["Y", 0.5853, 0.4195, 0.7026], ["O", 0.3278, 0.8992, 0.8121], ["O", 0.0832, 0.0432, 0.7282], ["O", 0.1916, 0.3646, 0.7665], ["Y", 0.5399, 0.3686, 0.8736], ["O", 0.7455, 0.4559, 0.8504], ["O", 0.0267, 0.4563, 0.8514], ["Y", 0.354, 0.1894, 0.8145], ["O", 0.1317, 0.6608, 0.9152], ["O", 0.0405, 0.5224, 0.6702], ["O", 0.4947, 0.9989, 0.6216], ["O", 0.927, 0.861, 0.6651], ["Y", 0.5355, 0.2516, 0.7592], ["Y", 0.6879, 0.8203, 0.7993], ["Y", 0.8794, 0.3777, 0.7017], ["O", 0.5308, 0.9941, 0.9581], ["O", 0.8468, 0.6522, 0.9092], ["O", 0.8232, 0.6824, 0.9627], ["Y", 0.358, 0.7982, 0.9319], ["O", 0.7785, 0.4981, 0.6747], ["Ca", 0.0507, 0.045, 0.6366], ["Y", 0.032, 0.7907, 0.9398], ["O", 0.6354, 0.2767, 0.9637], ["O", 0.1303, 0.9905, 0.9119], ["O", 0.5329, 0.6698, 0.769], ["O", 0.9393, 0.2187, 0.7243], ["Y", 0.1705, 0.6714, 0.8271], ["O", 0.4286, 0.0459, 0.7451], ["Y", 0.0603, 0.4469, 0.9393], ["Y", 0.541, 0.0105, 0.8211], ["Y", 0.7895, 0.0936, 0.7584], ["O", 0.1232, 0.1745, 0.6747], ["O", 0.4947, 0.3844, 0.7908], ["Y", 0.737, 0.4749, 0.9408], ["O", 0.5903, 0.9533, 0.7817], ["O", 0.6312, 0.8965, 0.8393], ["O", 0.9764, 0.9581, 0.9615], ["Ca", 0.3324, 0.015, 0.646], ["O", 0.2133, 0.8446, 0.6807], ["O", 0.5043, 0.7245, 0.9131], ["O", 0.1727, 0.3388, 0.9614], ["O", 0.888, 0.2188, 0.9625], ["Y", 0.845, 0.3529, 0.825], ["O", 0.2277, 0.8588, 0.9618], ["O", 0.2429, 0.6251, 0.7868], ["O", 0.4373, 0.4839, 0.8832], ["O", 0.8085, 0.6441, 0.6223], ["O", 0.1678, 0.36, 0.6216], ["Y", 0.1967, 0.29, 0.7226], ["O", 0.0168, 0.5544, 0.6172], ["Y", 0.2255, 0.6371, 0.697], ["Y", 0.0526, 0.4728, 0.7678], ["O", 0.9662, 0.541, 0.9646], ["Y", 0.9099, 0.0246, 0.6984], ["Y", 0.7397, 0.1471, 0.9313], ["O", 0.8808, 0.1398, 0.6173], ["Y", 0.5732, 0.7415, 0.7255], ["O", 0.7741, 0.9179, 0.7346], ["Ca", 0.2053, 0.4096, 0.865], ["Y", 0.706, 0.7361, 0.6552], ["Y", 0.0754, 0.2028, 0.7972], ["Y", 0.352, 0.84, 0.7652], ["O", 0.4025, 0.9802, 0.9053], ["O", 0.6113, 0.2256, 0.8055], ["O", 0.3942, 0.2775, 0.7279], ["Y", 0.3803, 0.4917, 0.9304], ["O", 0.2857, 0.1668, 0.6216], ["O", 0.4766, 0.2949, 0.6666], ["O", 0.7337, 0.3075, 0.6159], ["O", 0.8374, 0.0312, 0.9191], ["O", 0.8256, 0.7327, 0.7889], ["Y", 0.0043, 0.6956, 0.6522], ["Ca", 0.7464, 0.8054, 0.9318], ["Y", 0.0702, 0.1381, 0.9341], ["O", 0.2927, 0.1699, 0.9618], ["O", 0.8558, 0.3732, 0.9149], ["Y", 0.3794, 0.5189, 0.7976], ["O", 0.1394, 0.8639, 0.6213], ["O", 0.3874, 0.1598, 0.857], ["Y", 0.2471, 0.9889, 0.7183], ["O", 0.0629, 0.5265, 0.726], ["O", 0.5481, 0.3204, 0.9145], ["O", 0.5893, 0.6221, 0.8272], ["O", 0.7057, 0.3519, 0.7308], ["Y", 0.9749, 0.3616, 0.6375], ["Y", 0.0046, 0.8995, 0.767], ["Y", 0.9534, 0.5679, 0.8834], ["O", 0.3307, 0.6206, 0.8421], ["O", 0.2499, 0.314, 0.8257], ["O", 0.6983, 0.908, 0.6767], ["Y", 0.4321, 0.1311, 0.9402]]}, "definitions": "The barrier for holes is the channel's valence edge less the insulator's, and that for electrons is the insulator's conduction edge less the channel's. By our own rule, the glass's valence edge passes over one filled level for every 20 anions, which in oxides usually puts it 0.2 to 0.7 eV under the highest, and with nitrogen can put it further. Its conduction edge passes over up to as many empty levels that are spread over fewer than ten atoms.", "run_times": ["r²SCAN and HSE06 on the channel's crystal (4 atoms): 11 s on 16 vCPUs (Intel Xeon).", "melt, quench and vibrations of the glass with PET-MAD, 6 runs (98 atoms): 1,443 to 2,080 s each on 4 vCPUs (AMD EPYC).", "r²SCAN relaxation of the glass in the DFT code, 6 runs (98 atoms): 178 to 761 s each on 16 vCPUs (Intel Xeon).", "levels of the glass in the DFT code, once with HSE06 and twice with dielectric-dependent PBE0, 6 runs (98 atoms): 370 to 592 s each on 16 vCPUs (Intel Xeon).", "melt and quench of the insulator on the channel with PET-MAD, 10 runs (280 atoms): 638 to 1,789 s each on 16 vCPUs (AMD EPYC, Intel Xeon).", "r²SCAN relaxation of the stack in the DFT code, 10 runs (370 atoms): 399 to 943 s each on 16 vCPUs (Intel Xeon)."]}